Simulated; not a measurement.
{"material": "amorphous SiO₂/largely crystalline HfO₂ with an oxide layer of 75% Sm and 25% Al", "family": "dipole layers between amorphous silica and largely crystalline hafnia", "design": {"dopant": "Sm", "codopant": "Al", "share": 25}, "added_cations_1e14_per_cm2": {"Al": 1.81, "Sm": 5.44}, "method": "Learned potentials made this structure. NEP89 quenched the two films, and PET-MAD relaxed them, and then, with every mass set to 25 u, melted the middle of the stack at 5000 K, held it at 3200 K for 4.5 ps, cooled it to 1400 K in 9 ps and then to 100 K, and relaxed it. r²SCAN in our DFT code at 500 eV (PAW, Γ point, dipole correction) then relaxed it for up to 12 steps, towards 0.12 eV/Å. Atoms tagged 0 stayed where the potentials put them, and those tagged 2 moved as one body. The undoped stacks' and crystalline oxides' values were calculated beforehand in our DFT code, with the same PAW files. A threshold shift is the vacuum step of a blank, which is the same stack with a layer of HfO₂, less this stack's. The learned potential is poor for open 4f shells, so it melted Y in place of Sm, and only the DFT relaxation tells the two apart. There Sm is trivalent, with its 4f electrons held in the core, so their levels are left out of the gap.", "check_against_measurements": "This method missed its check: for six elements, differences between mean shifts were 0.32 V off, where 0.25 was allowed and predicting no change gives 0.44. That supports a large change's direction, and not its size. The other quantities are unchecked. Measured with Al alone, in other stacks: +40 mV for each 10¹⁴/cm² (Suarez-Segovia et al., IEEE Electron Device Letters), and +0.12 V for 0.56 nm of its oxide (Zheng et al., IEEE Transactions on Electron Devices, 2022). No measured shift was compared for Sm.", "limits": "There is no silicon channel, gate metal or fixed charge, and the layer was put at the interface by hand. The potentials have no explicit long-range electrostatics. PET-MAD's energies favour large dipoles more than r²SCAN's do, so it probably exaggerates differences between layers. The slab's free faces can set its gap. The melt's height is fixed by an assumed volume for each oxide, which the added thickness mostly repeats.", "note": "This is one small glass. Its step scatters from glass to glass by 0.6 to 1.2 V, depending on the layer, so only the mean of many is a prediction. A state's shares are as our DFT code divides it among the atoms, and another division would give other shares.", "caution": "Some of these results are doubtful; see the notes after them.", "zero_of_the_shifts": "The blank only adds HfO₂ to HfO₂, which should shift nothing, yet its vacuum step lies 0.26 ± 0.05 V from that of the stack with no layer, for an unknown cause. So the zero of these shifts is unsure by about that much, and those from the blank were mostly more negative than the measured ones.", "threshold_shift_of_all_cells_V": {"mean": -0.41, "standard_error": 0.08, "cells": 128, "mean_from_the_stack_with_no_layer": -0.145}, "r2SCAN": {"vacuum_step_hafnia_less_silica_eV": 0.036, "slab_gap_eV": 3.805, "highest_filled_state_shares": {"O": 0.95, "Si": 0.0, "Hf": 0.05, "Sm": 0.0, "Al": 0.0}, "lowest_empty_state_shares": {"O": 0.64, "Si": 0.1, "Hf": 0.05, "Sm": 0.06, "Al": 0.15}, "threshold_shift_V": -1.942, "largest_force_left_eV_per_angstrom": 0.094, "dopants": {"Al": {"effective_coordination_number": 3.46, "oxygen_bond_angstrom": 1.72, "share_of_its_oxygens_on_Si": 0.29, "share_of_its_oxygens_on_Hf": 0.43}, "Sm": {"effective_coordination_number": 5.46, "oxygen_bond_angstrom": 2.352, "share_of_its_oxygens_on_Si": 0.54, "share_of_its_oxygens_on_Hf": 0.54}}, "Si_O_Si_bridges": 41, "oxygens_on_one_Si": 14, "O_O_bonds": 0}, "structure_from_the_learned_potentials": {"cell_angstrom": [10.5, 10.5, 29.0], "elements": "O O O O O Si O Si O O O O Si O Si O Si O Si O O O O Si O Si Si Si O Si O O O Si O Si Si O Si Si O O Si O O Si O Si O O O O O O O Si Si O O O O Si O O O O O O Si O O Si O Hf O O O O Hf Hf O O Hf O O Hf O O Hf O Hf O O O O O Hf O Hf O O O O O O O Hf O O O Hf Hf Hf O O Hf O Hf Hf O O O Hf Hf Hf O O O O O O Hf Hf Hf O O Hf O O O O O O Hf Sm O Sm Al O O O Sm O O Sm Sm O O O O O Al O Sm", "tags": "00010111010101100110000000010110111000000010110111001100010111111011110112222121121122112121222212112222122121122112121222111122211211121111121211111111111111111111", "positions_angstrom": [[1.98, 3.914, 7.899], [7.871, 2.614, 8.017], [5.545, 5.747, 6.521], [5.407, 8.464, 10.476], [4.013, 0.08, 5.941], [3.042, 5.439, 12.077], [4.694, 6.162, 9.545], [0.13, 5.644, 11.553], [9.98, 6.447, 5.139], [7.414, 2.852, 12.377], [4.756, 4.007, 8.288], [5.496, 3.676, 10.799], [0.583, 4.335, 8.628], [7.435, 9.737, 9.481], [4.108, 7.5, 10.235], [0.914, 9.46, 8.878], [7.845, 2.907, 6.402], [1.498, 5.595, 12.424], [2.39, 9.963, 9.309], [8.814, 4.104, 5.88], [8.344, 1.584, 5.566], [6.611, 7.559, 8.198], [1.002, 4.284, 5.485], [5.262, 9.753, 6.557], [1.362, 9.98, 6.364], [8.335, 0.04, 6.089], [10.143, 5.045, 5.979], [7.641, 0.332, 10.663], [5.351, 8.254, 5.933], [7.115, 6.576, 13.66], [8.048, 10.281, 12.092], [2.798, 0.661, 8.192], [9.675, 4.438, 12.202], [5.93, 2.404, 11.706], [6.463, 2.031, 15.022], [9.176, 7.733, 5.777], [5.084, 4.227, 6.719], [10.095, 8.07, 7.074], [2.203, 3.553, 6.311], [0.196, 9.522, 7.43], [6.27, 3.27, 6.151], [4.989, 9.603, 8.144], [5.088, 1.34, 14.438], [9.394, 0.018, 7.344], [8.762, 1.424, 10.216], [4.541, 4.545, 9.788], [2.123, 1.965, 6.006], [2.235, 8.832, 14.864], [6.211, 1.143, 10.741], [3.89, 4.945, 13.319], [6.756, 10.362, 6.428], [8.835, 9.25, 5.16], [8.413, 6.764, 14.646], [4.949, 1.885, 12.882], [10.26, 2.956, 8.801], [2.582, 0.539, 6.593], [6.294, 7.138, 6.65], [3.063, 8.433, 9.448], [7.734, 7.048, 5.97], [3.616, 7.03, 11.73], [8.16, 4.036, 10.195], [8.121, 4.259, 11.819], [7.236, 5.403, 12.529], [9.951, 7.074, 11.76], [2.43, 0.091, 10.791], [10.331, 5.324, 7.582], [3.184, 4.554, 10.705], [0.561, 5.163, 10.032], [8.754, 2.767, 9.33], [3.748, 1.678, 15.255], [3.7, 4.014, 5.902], [6.16, 8.865, 9.06], [1.698, 2.457, 20.213], [1.846, 7.352, 22.333], [5.344, 0.669, 23.861], [0.096, 0.982, 22.035], [5.343, 3.476, 23.799], [10.282, 6.288, 17.364], [8.847, 2.102, 22.328], [6.502, 3.282, 16.71], [8.68, 10.131, 15.038], [1.844, 0.669, 23.856], [1.445, 4.835, 17.283], [7.056, 7.993, 12.88], [5.347, 8.729, 23.807], [5.347, 7.353, 22.338], [8.092, 8.365, 17.229], [0.564, 0.974, 16.842], [3.597, 10.018, 23.433], [1.115, 5.138, 19.329], [0.098, 10.02, 23.431], [8.855, 2.154, 20.159], [3.595, 0.983, 22.041], [8.846, 5.917, 23.858], [5.341, 5.915, 23.861], [7.1, 8.761, 21.856], [3.57, 2.759, 19.565], [0.096, 6.235, 22.039], [8.436, 6.281, 16.645], [5.796, 6.755, 20.168], [1.844, 5.916, 23.854], [3.595, 6.236, 22.038], [1.842, 3.476, 23.794], [7.095, 6.237, 22.046], [2.034, 4.786, 15.416], [3.589, 3.506, 21.844], [0.093, 4.765, 23.423], [2.698, 3.146, 17.69], [0.095, 8.756, 21.853], [6.998, 6.195, 18.164], [10.42, 3.498, 19.769], [3.592, 4.766, 23.425], [5.344, 2.102, 22.332], [6.953, 3.6, 18.719], [10.438, 3.452, 17.721], [7.097, 10.019, 23.437], [7.07, 10.134, 18.896], [1.844, 2.101, 22.325], [7.063, 1.586, 19.27], [1.849, 8.727, 23.802], [8.844, 3.478, 23.797], [0.091, 3.507, 21.84], [0.162, 6.989, 19.459], [3.765, 5.642, 15.21], [2.567, 1.252, 16.852], [5.741, 1.589, 17.58], [7.094, 3.51, 21.846], [7.096, 0.987, 22.047], [8.847, 8.728, 23.81], [8.246, 1.612, 17.267], [2.753, 9.659, 13.49], [7.094, 4.767, 23.43], [7.115, 5.029, 20.095], [4.802, 6.103, 18.274], [9.047, 5.032, 20.001], [8.85, 0.67, 23.858], [7.047, 8.181, 19.143], [9.834, 2.568, 14.958], [3.027, 6.267, 17.345], [0.696, 8.619, 18.375], [8.026, 4.428, 16.218], [3.604, 8.76, 21.851], [1.927, 7.475, 20.244], [8.847, 7.355, 22.338], [9.273, 8.641, 13.155], [3.168, 0.662, 18.622], [6.968, 10.42, 16.489], [9.787, 2.244, 16.628], [5.115, 4.809, 16.549], [4.472, 4.556, 19.424], [4.937, 8.196, 18.299], [4.955, 8.482, 13.353], [2.447, 9.665, 16.253], [0.106, 0.067, 12.775], [2.884, 8.954, 18.938], [10.285, 9.417, 16.592], [3.306, 7.6, 14.753], [5.325, 1.957, 20.247], [5.702, 6.616, 14.468], [8.751, 7.582, 20.088], [0.656, 8.487, 14.761], [1.709, 10.396, 12.32], [5.45, 10.234, 14.576], [8.928, 1.358, 13.631]]}, "structure_after_r2SCAN": {"cell_angstrom": [10.5, 10.5, 29.0], "elements": "O O O O O Si O Si O O O O Si O Si O Si O Si O O O O Si O Si Si Si O Si O O O Si O Si Si O Si Si O O Si O O Si O Si O O O O O O O Si Si O O O O Si O O O O O O Si O O Si O Hf O O O O Hf Hf O O Hf O O Hf O O Hf O Hf O O O O O Hf O Hf O O O O O O O Hf O O O Hf Hf Hf O O Hf O Hf Hf O O O Hf Hf Hf O O O O O O Hf Hf Hf O O Hf O O O O O O Hf Sm O Sm Al O O O Sm O O Sm Sm O O O O O Al O Sm", "tags": "00010111010101100110000000010110111000000010110111001100010111111011110112222121121122112121222212112222122121122112121222111122211211121111121211111111111111111111", "positions_angstrom": [[1.98, 3.914, 7.899], [7.871, 2.614, 8.017], [5.545, 5.747, 6.521], [5.351, 8.443, 10.466], [4.013, 0.08, 5.941], [3.088, 5.396, 12.055], [4.705, 6.151, 9.522], [0.213, 5.496, 11.574], [9.98, 6.447, 5.139], [7.456, 2.818, 12.273], [4.756, 4.007, 8.288], [5.552, 3.685, 10.751], [0.583, 4.335, 8.628], [7.434, 9.706, 9.464], [4.048, 7.468, 10.172], [0.914, 9.46, 8.878], [7.845, 2.907, 6.402], [1.555, 5.389, 12.473], [2.414, 9.935, 9.272], [8.814, 4.104, 5.88], [8.344, 1.584, 5.566], [6.611, 7.559, 8.198], [1.002, 4.284, 5.485], [5.262, 9.753, 6.557], [1.362, 9.98, 6.364], [8.335, 0.04, 6.089], [10.143, 5.045, 5.979], [7.656, 0.326, 10.625], [5.351, 8.254, 5.933], [7.302, 6.546, 13.614], [8.05, 10.268, 12.042], [2.798, 0.661, 8.192], [9.743, 4.266, 12.159], [5.975, 2.399, 11.627], [6.692, 1.998, 14.869], [9.176, 7.733, 5.777], [5.084, 4.227, 6.719], [10.095, 8.07, 7.074], [2.203, 3.553, 6.311], [0.196, 9.522, 7.43], [6.27, 3.27, 6.151], [4.989, 9.603, 8.144], [5.282, 1.326, 14.348], [9.394, 0.018, 7.344], [8.785, 1.406, 10.176], [4.561, 4.539, 9.782], [2.123, 1.965, 6.006], [2.444, 8.797, 14.763], [6.229, 1.144, 10.643], [4.104, 5.005, 13.197], [6.756, 10.362, 6.428], [8.835, 9.25, 5.16], [8.606, 6.695, 14.582], [5.021, 1.879, 12.812], [10.26, 2.956, 8.801], [2.582, 0.539, 6.593], [6.294, 7.138, 6.65], [3.058, 8.389, 9.31], [7.734, 7.048, 5.97], [3.484, 7.016, 11.629], [8.197, 4.058, 10.141], [8.182, 4.217, 11.764], [7.342, 5.341, 12.519], [10.038, 6.916, 11.717], [2.568, 0.04, 10.744], [10.331, 5.324, 7.582], [3.211, 4.504, 10.68], [0.644, 5.107, 10.034], [8.765, 2.761, 9.318], [3.986, 1.67, 15.212], [3.7, 4.014, 5.902], [6.146, 8.854, 9.065], [2.061, 2.302, 20.075], [2.208, 7.168, 22.19], [5.706, 0.485, 23.718], [0.458, 0.798, 21.891], [5.705, 3.292, 23.656], [10.608, 6.2, 17.254], [9.209, 1.918, 22.185], [6.799, 3.187, 16.614], [8.87, 10.05, 14.937], [2.206, 0.485, 23.713], [1.752, 4.732, 17.158], [7.26, 7.906, 12.754], [5.71, 8.545, 23.664], [5.709, 7.169, 22.194], [8.396, 8.212, 17.166], [0.844, 0.906, 16.915], [3.959, 9.833, 23.289], [1.471, 4.991, 19.203], [0.46, 9.835, 23.287], [9.243, 1.978, 20.015], [3.958, 0.799, 21.898], [9.209, 5.732, 23.715], [5.704, 5.731, 23.717], [7.462, 8.577, 21.712], [3.943, 2.641, 19.445], [0.458, 6.051, 21.895], [8.757, 6.144, 16.552], [6.113, 6.654, 20.052], [2.207, 5.731, 23.711], [3.958, 6.052, 21.895], [2.204, 3.292, 23.65], [7.458, 6.053, 21.902], [2.345, 4.706, 15.294], [3.952, 3.321, 21.7], [0.456, 4.581, 23.28], [3.004, 3.077, 17.592], [0.458, 8.572, 21.709], [7.343, 6.038, 18.072], [10.788, 3.343, 19.644], [3.954, 4.582, 23.281], [5.707, 1.917, 22.188], [7.356, 3.46, 18.585], [10.717, 3.394, 17.599], [7.459, 9.835, 23.293], [7.392, 10.007, 18.825], [2.207, 1.917, 22.182], [7.437, 1.463, 19.148], [2.211, 8.543, 23.659], [9.207, 3.293, 23.654], [0.453, 3.323, 21.697], [0.523, 6.83, 19.378], [4.038, 5.632, 15.142], [2.831, 1.179, 16.796], [6.038, 1.508, 17.479], [7.456, 3.326, 21.702], [7.458, 0.802, 21.904], [9.21, 8.544, 23.667], [8.53, 1.475, 17.135], [2.903, 9.676, 13.414], [7.456, 4.582, 23.286], [7.464, 4.891, 19.961], [5.151, 5.99, 18.147], [9.392, 4.858, 19.905], [9.213, 0.486, 23.715], [7.397, 8.059, 19.078], [10.266, 2.44, 14.911], [3.367, 6.166, 17.226], [1.076, 8.487, 18.364], [8.342, 4.303, 16.08], [3.967, 8.575, 21.708], [2.312, 7.236, 20.142], [9.209, 7.171, 22.195], [9.463, 8.628, 13.076], [3.554, 0.62, 18.515], [7.118, 10.203, 16.398], [10.08, 2.139, 16.572], [5.445, 4.733, 16.409], [4.93, 4.41, 19.28], [5.358, 8.087, 18.122], [5.12, 8.478, 13.137], [2.678, 9.627, 16.138], [0.235, 0.085, 12.625], [3.302, 8.868, 18.993], [10.532, 9.323, 16.605], [3.495, 7.563, 14.626], [5.689, 1.815, 20.115], [5.905, 6.63, 14.424], [9.102, 7.4, 19.974], [0.876, 8.424, 14.663], [1.855, 10.43, 12.278], [5.62, 10.222, 14.434], [9.045, 1.414, 13.589]]}, "notes_on_the_results": {"known_limit": "Where our DFT code holds a lanthanide's 4f shell in the core, it uses pslibrary's PAW files with an added f projector. That projector was set by agreement with VASP, so a repeat in VASP isn't wholly independent. "}, "run_times": ["melt and quench of 2 cells with the learned potential PET-MAD, 64 runs (164 atoms): 2,030 to 4,439 s each on 4 vCPUs (AMD EPYC, Intel Xeon).", "r²SCAN relaxation in our DFT code, 128 runs (164 atoms): 111 to 1,265 s each on 16 vCPUs (AMD EPYC, Intel Xeon).", "HSE06 single point in our DFT code, 4 runs (164 atoms): 467 to 897 s each on 16 vCPUs (AMD EPYC, Intel Xeon)."]}